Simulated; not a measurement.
{"formula": "YNi2B2C", "space_group": "I4/mmm", "property": "the elastic constants, and the bulk, shear and Young's moduli", "method": {"name": "small strains, starting from the crystal as relaxed in r²SCAN+rVV10", "program": "our DFT code", "run_in": "r²SCAN+rVV10", "as_run": ["Our DFT code strained the relaxed crystal, in r²SCAN+rVV10."], "in_general": "The cell is strained slightly along each independent direction, its atoms are relaxed, and the elastic constants are read from the stresses, in the ground state's own method and magnetic order. The moduli are Hill's means for a dense polycrystal at 0 K. They say how a perfect crystal gives at first, and nothing of when it yields or breaks. Our DFT code, VASP or ABINIT gives the forces and stresses, and our own scripts fit the constants to them. Outside our DFT code they also relax the atoms, and they correct VASP's stress for its cutoff."}, "notes": ["Our DFT code strained the relaxed crystal, in r²SCAN+rVV10."], "values": {"bulk_modulus_in_GPa": 198, "shear_modulus_in_GPa": 83, "Young's_modulus_in_GPa": 218}, "structure": {"cell": {"a": 3.511, "c": 10.385}, "sites": [["Y", "2a", 0, 0, 0], ["Ni", "4d", 0, 0.5, 0.25], ["B", "4e", 0, 0, 0.3563], ["C", "2b", 0, 0, 0.5]], "relaxed_in": "r²SCAN+rVV10", "starting_structure": "a calculated one from the Materials Project"}, "notes_on_the_results": {"notes": ["Elastic constants in GPa (atoms relaxed under strains of about 2%, x along a and y in the plane of a and b): C₁₁ = 306, C₁₂ = 150, C₁₃ = 147, C₃₃ = 287, C₄₄ = 68.2, C₆₆ = 142.", "A polycrystal, by Hill's mean: bulk modulus 198 GPa, shear modulus 82.9 GPa, Young's modulus 218 GPa, Poisson's ratio 0.32."]}, "run_times": {"this_calculation": ["Our DFT code, r²SCAN+rVV10 relaxation in a fixed cell for the elastic constants, 4 runs (6 atoms, 19×19×19 k-mesh): from 50 s (5 steps) to 95 s (4 steps) on 16 vCPUs (AMD EPYC), summing to 4.8 min."]}}